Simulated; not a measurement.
{"formula": "TiNiIrZn", "space_group": "I-4m2", "property": "Mössbauer parameters", "of": {"nucleus": "193Ir"}, "method": {"name": "r²SCAN", "program": "dft", "known_error": "These runs use's own PAW data, which differ from the ground state's."}, "notes": ["Spin–orbit coupling is left out, which can move the gradients at and beside Ir. In our tests it moved some heavy elements' by next to nothing, and Bi's in Bi₂Se₃ by over half."], "structure": {"cell": {"a": 3.943, "c": 6.837}, "sites": [["Ti", "2a", 0, 0, 0], ["Ni", "2c", 0, 0.5, 0.25], ["Ir", "2d", 0, 0.5, 0.75], ["Zn", "2b", 0, 0, 0.5]], "relaxed_in": "r²SCAN", "starting_structure": "a calculated one from the Alexandria database"}, "values": {"sites": {"Ir": {"isomer_shift_mm_per_s": 0.95, "quadrupole_splitting_mm_per_s": 0.83, "Vzz_1e21_V_per_m2": 5.39, "asymmetry": 0, "Vzz_axis": "along c"}}}, "ground_state": {"method": "r²SCAN", "program": "dft", "energy_above_hull_meV_per_atom": 0, "magnetic_order": "none"}, "notes_on_the_results": {"notes": ["The parameters are for atoms at rest. Velocities are for the γ ray of 73 keV. The splitting has the sign of eQVzz, for the ground level's tabulated quadrupole moment Q of +751 mb (Stone, IAEA, INDC(NDS)-0833, 2021).", "By Löwdin's projections in the DFT code, Ir's d orbitals hold 8.23 electrons, and dxy + dx²−y² − (dxz + dyz)/2 − dz² is 0.00, with z along the axis of Vzz. These counts move charge from anions to cations, so they compare only between sites with like neighbours, and to about 0.03 electron. A positive imbalance makes Vzz more positive, but uneven p orbitals, which aren't counted, often outweigh it.", "The isomer shift is against Ir metal, from the density at the nucleus by a straight line that is fitted to the measured shifts of 7 sites. So few sites make the known error itself unsure, and five of them are complex ions, which we calculated in salts of our own choice."]}, "run_times": {"this_property": ["r²SCAN single point with electric field gradients (4 atoms, 19,200 k-points): 65 s on 4 vCPUs (Intel Xeon).", "r²SCAN single point with electric field gradients on a coarser k-mesh as a check (4 atoms, 7,776 k-points): 1.8 min on 4 vCPUs (Intel Xeon).", "r²SCAN single point (4 atoms, 3,888 k-points): 34 s on 4 vCPUs (AMD EPYC).", "Together these used 14 vCPU-minutes."]}}